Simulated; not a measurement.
{"formula": "CaCu2O4", "space_group": "Pmna", "property": "elastic stiffness", "method": {"name": "r²SCAN, from the stresses under strains of about 1% with the atoms relaxed, at 0 K", "program": "dft", "known_error": "In our tests of r²SCAN on semiconductors and insulators without moments, the bulk modulus was typically 6% from the measured one (167 crystals), and the shear modulus 4%, mostly too high (57)."}, "notes": ["The constants are the independent ones, in Voigt's notation, with x along a and y in the plane of a and b.", "The first three moduli are a polycrystal's, as Hill's means of Reuss's and Voigt's bounds, and they give the sound speeds and the Debye temperature. The hydrostatic bulk modulus is a single crystal's, in the limit of zero pressure. The minimum conductivity is Cahill's estimate of what vibrations alone would carry in the same solid fully disordered, at high temperature, and isn't the crystal's.", "An elastically stable crystal can still have unstable vibrations.", "The remaining notes are on the crystal's structure and ground state.", "In our tests on oxides and fluorides of Cu or Ag that is beyond divalent, the gap in r²SCAN was typically 45 to 65% narrower than HSE06's, which may itself be too wide."], "caution": "Some of these results are doubtful; see the notes after them.", "structure": {"cell": {"a": 5.255, "b": 3.939, "c": 8.232}, "sites": [["Ca", "2a", 0, 0, 0], ["Cu", "4h", 0, 0.3242, 0.3596], ["O", "4f", 0.2681, 0.5, 0], ["O", "4g", 0.25, 0.0998, 0.25]], "relaxed_in": "r²SCAN", "starting_structure": "a calculated one from the Alexandria database"}, "values": {"bulk_modulus_GPa": 89.9, "shear_modulus_GPa": 39.7, "young_modulus_GPa": 104, "poisson_ratio": 0.31, "elastically_stable": true, "elastic_constants_GPa": {"C11": 285, "C12": 54.1, "C13": 55.1, "C22": 89.6, "C23": 71.3, "C33": 143, "C44": 62.4, "C55": 40.9, "C66": 19.3}, "density_g_per_cm3": 4.51, "hydrostatic_bulk_modulus_GPa": 82.1, "bulk_modulus_bounds_GPa": [82.1, 97.6], "shear_modulus_bounds_GPa": [32.4, 47.0], "universal_anisotropy_index": 2.4, "bulk_over_shear_modulus": 2.26, "young_moduli_along_x_y_z_GPa": [251, 51.4, 85.8], "linear_compressibilities_along_x_y_z_per_TPa": [1.47, 8.56, 2.16], "longitudinal_sound_speed_km_per_s": 5.63, "transverse_sound_speed_km_per_s": 2.97, "mean_sound_speed_km_per_s": 3.32, "debye_temperature_K": 429, "minimum_lattice_thermal_conductivity_W_per_m_K": 1.2}, "ground_state": {"method": "r²SCAN", "program": "dft", "energy_above_hull_meV_per_atom": 47, "magnetic_order": "none"}, "notes_on_the_results": {"notes": ["The crystal is so anisotropic that its polycrystal's shear modulus, and what follows from that, is only a rough guide.", "The remaining notes are on the crystal's structure and ground state.", "The crystal lies 47 meV per atom above another structure of this formula, one from the Materials Project in space group I4_1/a."]}, "run_times": {"this_property": ["r²SCAN relaxation in a fixed cell for the elastic constants, 7 runs (14 atoms, 108 k-points): from 8 s (2 steps) to 11 s (4 steps) on 16 vCPUs (AMD EPYC), summing to 73 s."]}}